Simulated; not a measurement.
{"formula": "Ag2CuFeF7", "space_group": "C2/c", "property": "magnetic ground state among collinear orders", "method": {"name": "r²SCAN+U (U = 2.5 eV on Fe)", "program": "dft", "known_error": "On oxides and halides with a U in our tests, it told rightly whether a magnet has a net moment or is an antiferromagnet in 158 of 184, missed measured ordered moments by 0.3 μB on average, and gave an order to 10 of 11 that really have none. Its competing phases and elements may have used any of our builds. Put on one zero, their energies agreed within 0.13 meV per atom in nine of ten, but about one magnetic run in fifty ended in another state."}, "notes": ["The moments are spins alone, and a site's is that within a sphere whose radius is about 0.4 of its atom's shortest bond.", "A label such as F4 counts that element's sites, in the structure's order."], "caution": "Some of these results are doubtful; see the notes after them.", "values": {"magnetic_order": "antiferromagnetic", "kind_of_order_is_decided_in_this_method": true, "net_moment_μB_per_formula_unit": 0.0, "site_moments_μB": {"Cu": [0.75, -0.75], "Fe": [4.03, -4.03], "F4": [0.06, -0.06], "F2": [0.1, -0.1], "F3": [0.04, -0.04]}, "list_of_orders": [{"order": "the ground state's order (spins opposed in half of the Cu–Fe pairs at 3.71 Å, all of the Fe–Fe pairs at 3.77 Å, all of the Cu–Cu pairs at 5.17 Å and half of the Cu–Fe pairs at 6.46 Å)", "energy_meV_per_magnetic_atom": -25}, {"order": "spins opposed in half of the Cu–Fe pairs at 3.71 Å, all of the Fe–Fe pairs at 3.77 Å, half of the Cu–Cu pairs at 5.17 Å and half of the Cu–Fe pairs at 6.46 Å", "energy_meV_per_magnetic_atom": -25}, {"order": "spins opposed in half of the Cu–Fe pairs at 3.71 Å, all of the Fe–Fe pairs at 3.77 Å, none of the Cu–Cu pairs at 5.17 Å and half of the Cu–Fe pairs at 6.46 Å", "energy_meV_per_magnetic_atom": -24}, {"order": "Cu opposed to Fe (spins opposed in all of the Cu–Fe pairs at 3.71 Å, none of the Fe–Fe pairs at 3.77 Å, none of the Cu–Cu pairs at 5.17 Å and all of the Cu–Fe pairs at 6.46 Å)", "energy_meV_per_magnetic_atom": -12.0}, {"order": "parallel spins", "energy_meV_per_magnetic_atom": 0}]}, "structure": {"cell": {"a": 12.566, "b": 7.474, "c": 7.552, "beta": 124.05}, "sites": [["Ag", "4a", 0, 0, 0], ["Ag", "4c", 0.25, 0.25, 0], ["Cu", "4d", 0.25, 0.25, 0.5], ["Fe", "4b", 0, 0.5, 0], ["F", "4e", 0, 0.5697, 0.25], ["F", "8f", 0.1156, 0.3073, 0.149], ["F", "8f", 0.1419, 0.3364, 0.5943], ["F", "8f", 0.1577, 0.0316, 0.4231]], "relaxed_in": "r²SCAN+U (U = 2.5 eV on Fe)", "starting_structure": "a guess, made by putting other elements into another crystal's structure, and relaxing or resizing it with learned potentials"}, "ground_state": {"method": "r²SCAN+U", "program": "dft", "energy_above_hull_meV_per_atom": 7}, "notes_on_the_results": {"notes": ["By their coarse meshes of k-points, the list's energies can be several meV off.", "The crystal's relaxation began in space group Imma with 22 atoms in the primitive cell, and didn't keep that symmetry.", "Spins are opposed in all of the Cu–Fe pairs at 3.66 Å and in all of the Fe–Fe pairs at 3.78 Å. The pairs that F bridges at over 140° are Fe–F–Fe at 3.78 Å (149°), all opposed.", "This is the lowest state found from 14 collinear starts. The list's distances and energies, per Cu or Fe atom, are from rougher runs with fewer k-points, on the structure relaxed from parallel spins. With the two compared states relaxed and with the full k-points, this state lies 43 meV per Cu or Fe atom below parallel spins. The list leaves out further states, from −18.9 up.", "The crystal has moments on Cu, which has no U, and in our tests on such compounds the gap in r²SCAN+U was typically a third of HSE06's."]}}